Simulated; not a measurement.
{"formula": "In3Ga", "space_group": "Cmcm", "property": "relaxed structure and formation energy", "method": {"name": "r²SCAN", "program": "dft", "known_error": "On alloys and other crystals with few anions or none in our tests, it missed measured formation enthalpies by 0.05 eV per atom and volumes by 1.5% on average. Its competing phases and elements may have used any of our builds. Put on one zero, their energies agreed within 0.13 meV per atom in nine of ten, but about one magnetic run in fifty ended in another state."}, "notes": ["A learned potential took the relaxation's first steps, and DFT finished it. No distortion of lower symmetry was looked for, except any that an order of spins or orbitals brings, so the crystal may be unstable against one.", "The hull is built from a list of measured and predicted phases of these elements, in the same method. Most of those were relaxed by a learned potential and then loosely by DFT, which in a few left the potential's cell as it was.", "The states at the Fermi level are averaged over about 0.1 eV.", "A label such as In1 counts that element's sites, in the structure's order.", "The formation energy is relative to tetragonal In and α-Ga."], "structure": {"cell": {"a": 3.445, "b": 13.028, "c": 8.651}, "sites": [["In", "4c", 0, 0.0408, 0.25], ["In", "8f", 0, 0.3721, 0.0507], ["Ga", "4c", 0, 0.7371, 0.25]], "relaxed_in": "r²SCAN", "before_relaxation": {"source": "a calculated one from the Alexandria database", "space_group": "Cmcm", "cell": {"a": 3.28, "b": 13.564, "c": 9.073}, "sites": [["In", "4c", 0, 0.0327, 0.25], ["In", "8f", 0, 0.3684, 0.0484], ["Ga", "4c", 0, 0.7292, 0.25]]}}, "values": {"formation_energy_eV_per_atom": 0.047, "energy_above_hull_meV_per_atom": 62, "cohesive_energy_eV_per_atom": 2.46, "band_gap_eV": 0.0, "states_at_fermi_level_per_eV_per_atom": 0.44, "unenhanced_sommerfeld_coefficient_mJ_per_K2_per_mol_of_atoms": 1.05, "density_g_per_cm3": 7.09, "volume_Å3_per_atom": 24.27, "magnetic_order": "none", "dimensions_of_bonding": 3, "is_polar": false, "nearest_neighbours_Å": {"In–Ga": 2.97}, "neighbours": {"In1": "2 Ga at 3.08 Å and 10 In (4 at 3.28, 4 at 3.32 and 2 at 3.44 Å)", "In2": "3 Ga (1 at 2.97 and 2 at 3.01 Å) and 8 In at 3.28 to 3.45 Å", "Ga": "8 In (2 at 2.97, 4 at 3.01 and 2 at 3.08 Å)"}, "shortest_distances_of_other_pairs_Å": {"Ga–Ga": 3.44}, "lowest_mixture_of_other_formulas": [{"formula": "In", "space_group": "Cmce", "share_of_atoms": 0.75, "formation_energy_eV_per_atom": -0.019, "lies_below_the_elements_reference": true, "structure_is_by_analogy": true}, {"formula": "Ga", "share_of_atoms": 0.25}], "energy_above_that_mixture_meV_per_atom": 62}, "notes_on_the_results": {"notes": ["Another structure of this formula, one built by analogy with a form of TlIn₃, in space group P4/mmm, lies 13 meV per atom above the crystal.", "No lower state came from starting with parallel or opposed spins."]}, "run_times": {"relaxation_and_ground_state": ["The learned potential PET-MAD, first guess at the structure, which DFT may not use (8 atoms): 9 s on 4 vCPUs (AMD EPYC).", "r²SCAN single point, 6 runs (8 atoms): from 7 s (160 k-points, light settings) to 17 s (160 k-points, spin-polarised, light settings) on 4 vCPUs, summing to 71 s.", "r²SCAN single point, 4 runs (16 atoms, spin-polarised, light settings): from 7 s to 13 s (both of those: 80 k-points) on 16 vCPUs (AMD EPYC), summing to 39 s.", "r²SCAN relaxation, 3 runs (8 atoms): from 14 s (270 k-points, 10 steps) to 21 s (450 k-points, 8 steps) on 16 vCPUs (AMD EPYC), summing to 56 s.", "r²SCAN single point with band energies (8 atoms, 270 k-points, bands at 217 k-points): 10 s on 16 vCPUs (AMD EPYC).", "Together these used 33 vCPU-minutes."]}}